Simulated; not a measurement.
{"formula": "Cs2RbTl3I6", "space_group": "C2/m", "property": "Bader charges", "method": {"name": "r²SCAN+rVV10, with Bader's analysis of the density", "program": "our DFT code", "known_error": "In our tests on over 100 crystals, our DFT code's and VASP's mean charges of an element differed by 0.01 e in the median, and by about 0.3 e at most, in perchlorates, where our DFT code's match a calculation with all the electrons."}, "notes": ["A Bader charge is not an oxidation state: in a salt it's usually smaller, and in an alloy it also counts how the atoms share the space.", "Our own script averages the atoms' charges, and gives any maximum of the density on a bond between two like atoms of a non-metal or metalloid to those atoms.", "The values leave out spin–orbit coupling.", "The remaining notes are on the crystal's structure and ground state.", "Without spin–orbit coupling, the gap in r²SCAN+rVV10 of a halide of Tl or Pb is typically about 10% too narrow.", "With spin–orbit coupling a gap in r²SCAN+rVV10 is usually too narrow, so it needn't be nearer the real one than the gap without."], "values": {"mean_charges_e": {"Cs": 0.8, "Rb": 0.82, "Tl": 0.61, "I": -0.71}, "mean_basin_volumes_Å3": {"Cs": 41.1, "Rb": 31.3, "Tl": 35.0, "I": 57.4}}, "structure": {"cell": {"a": 22.367, "b": 5.109, "c": 10.299, "beta": 103.47}, "sites": [["Cs", "4i", 0.3341, 0, 0.6694], ["Rb", "2a", 0, 0, 0], ["Tl", "2c", 0, 0, 0.5], ["Tl", "4i", 0.3322, 0, 0.1664], ["I", "4i", 0.1605, 0, 0.5965], ["I", "4i", 0.1675, 0, 0.0636], ["I", "4i", 0.4927, 0, 0.2538]], "relaxed_in": "r²SCAN+rVV10", "starting_structure": "a calculated one from the Alexandria database"}, "ground_state": {"method": "r²SCAN+rVV10", "program": "our DFT code", "energy_above_hull_meV_per_atom": 37, "magnetic_order": "none"}, "run_times": {"this_property": ["Our DFT code, r²SCAN+rVV10 single point with Bader charges (12 atoms, 80 k-points): 18 s on 16 vCPUs (Intel Xeon)."]}}